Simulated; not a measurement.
{"subject": "Diffusion of one Cu adatom on Co(0001) with Mg in a quarter of its top layer", "series": ["Adatoms on Co(0001) with Mg in a quarter of its top layer, in which the adatom changes", "Cu adatoms on Co(0001), with a solute in a quarter of its top layer, in which the solute changes"], "substrate": "The cell has Co₆₀Mg₄ and one adatom, in 10.06 × 10.06 Å at 60°, and is 22.0 Å high. It was cut from the hcp crystal (a = 2.516 Å in RPBE, and r²SCAN+rVV10's c/a of 1.626), with close-packed rows along x, and its lowest 32 atoms are held. The added element's arrangement is a chosen model, p(2×2), and wasn't compared with others, such as mixed, clustered or misfitted ones. In RPBE the slab's moments of over 0.3 μB are all parallel. The clean slab was relaxed in each semilocal method, also from one random shake, which found nothing lower by over 0.02 eV. No other reconstruction was tried, whatever the real face does.", "method": {"RPBE": "Plane-wave PAW in the DFT code, with a cutoff of 420 eV (the middle of a smooth one), 3 × 3 k-points centred on Γ, Gaussian smearing of 0.15 eV extrapolated to zero, and a dipole correction. Spin is collinear, with a free moment. Each site and saddle is converged to 0.03 eV/Å on DFT's own forces, and each saddle's DFT curvature along its path is negative or nearly zero, unless a doubt says otherwise. Forces had an SCF tolerance of 1e-6 eV an atom, which is looser than the default. Each energy had the default, and the program's search for lower electronic states. In a magnetic slab that search keeps the order of the slab's moments.", "r²SCAN+rVV10": "Converged in the same way at its own lattice constant (-2.1%), with a cutoff of 510 eV. Its points began at RPBE's, and it had no search of its own for other sites or paths.", "search": "The learned potential PET-OMat-S v1.0.0, corrected to this case's 13 RPBE points, proposed the structures. From 9 unlike places it found 2 sites and traced 1 path between sites, and 5 exchanges with one surface atom, of which DFT followed the lowest if it came within about 0.6 eV of the hops. Every energy here is DFT's, but which sites a saddle joins, and the stability of each point in other directions, rest on that corrected potential. An exchange that DFT didn't follow can still end far below the adatom's lowest site.", "left_out": "The energies have no zero-point or thermal part, and no spin–orbit coupling. The cell is neutral, and the surface has no defects but those named."}, "known_errors": ["No measurement on a strained, capped, alloyed or partly covered metal was compared. Against 87 measured barriers on flat faces, mostly of metals, r²SCAN+rVV10's median error is 26% (0.08 eV), more often too high than too low, which misses our mark of 20%. Between cases that share an adatom or a substrate and differ by over 0.1 eV, it has the right order in 169 of 186 pairs, with a mean error of 47% of the mean difference. The measurements have errors too, and those of different laboratories sometimes differ severalfold. On the 67 that all three have, the median errors are 25% in r²SCAN+rVV10, 26% in PBEsol and 19% in RPBE.", "Against 26 measured adsorption energies of metal atoms, nearly all on metals, r²SCAN+rVV10's median error is 26% (0.53 eV; always guessing the measured median gives 15%), and it binds too strongly in 21. That misses our mark of 10%.", "A harder search from other starts, begun on another potential, was made for 24 random cases of this sort. It changed none of 31 barriers by over 0.03 eV, and 2 more had a value in only one of the searches. Rearranged structures are only met by chance, and it met one over 0.1 eV below the usual search's lowest in 1 of those cases. In one its lowest site was 1.6 eV (20%) higher.", "In 15 random cases on flat metals, two more layers with a finer k-mesh and more vacuum changed barriers by a mean of 0.01 eV (2% of their mean size) and at most 0.03 eV, and adsorption energies by a mean of 0.04 eV (1% or less of their mean size) and at most 0.14 eV. In 1 case the larger cell gave no barrier. In one more the two cells' lowest sites were unlike structures, 2.8 eV apart.", "In 11 random cases on flat metals, a wider cell changed barriers by a mean of 0.01 eV (3% of their mean size) and at most 0.07 eV, and adsorption energies by a mean of 0.04 eV (1% of their mean size) and at most 0.11 eV. In one more the two cells' lowest sites were unlike structures, 1.1 eV apart."], "meanings": "An adsorption energy is from the clean slab and the free atom, and is negative where the atom binds. A barrier for hopping is the highest saddle on the lowest route that was found from the adatom's lowest site to a copy of it, less that site's energy. A structure counts as rearranged, and not as a site, if an atom of the slab has left its place, or if the adatom lies over 2 Å below where it would touch the slab from above (by covalent radii).", "energies_eV": {"barrier for hopping, in the easiest direction": {"RPBE": 0.549, "r²SCAN+rVV10": 0.641}, "adsorption energy": {"RPBE": -2.883, "r²SCAN+rVV10": -3.637}}, "rates_per_second": {"about": "At 25, 100, 250 and 400 °C, for crossing one copy of that saddle from the site that its barrier counts from, by transition-state theory with no tunnelling or recrossing. Every method takes RPBE's prefactors, which treat the adatom alone, on a held slab, as a quantum harmonic oscillator. The prefactors haven't been checked against measurements, and an error of 0.1 eV in a barrier changes a rate 49-fold at 25 °C and 5.6-fold at 400 °C.", "hopping, in the easiest direction": {"prefactor": "2.9e12, 2.9e12, 2.9e12, 2.9e12 (from vibrations of 2.5, 2.5 and 5.2 THz at the site, and 2.1 and 5.2 THz across the saddle)", "RPBE": "1.5e3, 1.1e5, 1.5e7, 2.3e8", "r²SCAN+rVV10": "4.3e1, 6.4e3, 1.9e6, 4.6e7"}}, "routes_in_RPBE": {"barrier for hopping, in the easiest direction": "Routes of this height span the whole plane. On the corrected potential one of them has 2 moves, of 2.9 and 2.9 Å, and advances by (2.5, -4.3) Å."}, "sites_and_saddles_in_RPBE": {"lowest site": {"place": "an fcc hollow (above no atom of the second layer)", "nearest_neighbours_A": "3 Co at 2.45, 3 Mg at 3.05", "height_over_the_clean_slab's_outermost_atom_A": 1.05, "most_displaced_atom_of_the_slab": "Mg, by 0.07 Å", "adatom's_Bader_charge_e": -0.4, "adatom's_Hirshfeld_moment_muB_along_the_top_layer's": 0.04, "change_in_the_work_function_eV": -0.05, "atoms_around_the_adatom_A": "Cu 0.00 0.00 0.00; Co -1.28 0.74 -1.96; Co 1.28 0.74 -1.96; Co 0.00 -1.48 -1.96; Mg 0.00 2.89 -0.98; Mg -2.50 -1.44 -0.99; Mg 2.50 -1.44 -0.99; Co -1.28 -0.74 -3.88; Co 1.28 -0.74 -3.88; Co 0.00 1.48 -3.88"}, "saddle of the hop": {"energy_over_the_lowest_site_eV": 0.549, "place": "the site atop an atom", "nearest_neighbours_A": "1 Co at 2.28, 2 Mg at 2.81", "height_over_the_clean_slab's_outermost_atom_A": 1.29, "most_displaced_atom_of_the_slab": "Co, by 0.07 Å", "adatom's_Bader_charge_e": -0.4, "adatom's_Hirshfeld_moment_muB_along_the_top_layer's": 0.04, "change_in_the_work_function_eV": -0.07, "adatom's_rough_share_of_the_motion_along_the_path": 0.95, "atoms_around_the_adatom_A": "Cu 0.00 0.00 0.00; Co 0.00 0.02 -2.28; Mg 2.53 0.01 -1.23; Mg -2.53 0.01 -1.23; Co 1.27 -2.17 -2.18; Co -1.27 -2.17 -2.18; Co 1.25 2.19 -2.19; Co -1.26 2.18 -2.19"}, "other site 1": {"energy_over_the_lowest_site_eV": 0.031, "place": "an hcp hollow (above an atom of the second layer)", "nearest_neighbours_A": "3 Co at 2.45, 2 Mg at 3.05, 1 Mg at 3.06", "height_over_the_clean_slab's_outermost_atom_A": 1.04, "most_displaced_atom_of_the_slab": "Mg, by 0.06 Å", "adatom's_Bader_charge_e": -0.39, "adatom's_Hirshfeld_moment_muB_along_the_top_layer's": 0.1, "change_in_the_work_function_eV": -0.07, "atoms_around_the_adatom_A": "Cu 0.00 0.00 0.00; Co 0.00 1.50 -1.94; Co 1.30 -0.75 -1.94; Co -1.30 -0.75 -1.94; Mg -2.50 1.44 -0.99; Mg 2.50 1.44 -0.99; Mg 0.00 -2.89 -0.99; Co 0.00 0.00 -3.92"}}, "clean_surface": {"work_function_eV": {"RPBE": 3.72, "r²SCAN+rVV10": 3.79}, "largest_Hirshfeld_moment_of_an_atom_muB": {"RPBE": 1.81, "r²SCAN+rVV10": 1.89}}, "free_atom": {"moment_muB": {"RPBE": 1.0, "r²SCAN+rVV10": 1.0}}, "run_times": ["r²SCAN+rVV10 relaxation of a bulk metal in the DFT code (2 atoms): 14 s on 8 vCPUs (AMD EPYC).", "r²SCAN+rVV10 relaxation of a clean slab (64 atoms): 342 s on 16 vCPUs (AMD EPYC).", "RPBE relaxation of a bulk metal in the DFT code (2 atoms): 13 s on 8 vCPUs (AMD EPYC).", "RPBE relaxation of a clean slab, 2 runs (64 atoms): 93 to 200 s each on 16 vCPUs (Intel Xeon).", "search for sites and paths on the learned potential PET-OMat-S v1.0.0 (65 atoms): 135 s on 8 vCPUs (AMD EPYC).", "RPBE single points that steer the search in the DFT code, 4 runs (65 atoms): 80 to 195 s each on 16 vCPUs (AMD EPYC, Intel Xeon, Intel Xeon 6975P-C).", "search for sites and paths on the learned potential PET-OMat-S v1.0.0, corrected to the DFT points so far, 2 runs (65 atoms): 216 to 329 s each on 8 vCPUs (AMD EPYC).", "RPBE points that settle a minimum, and its search for lower states, in the DFT code, 2 runs (65 atoms): 258 to 302 s each on 16 vCPUs (AMD EPYC, Intel Xeon).", "RPBE points that settle a saddle, and its search for lower states, in the DFT code (65 atoms): 281 s on 16 vCPUs (Intel Xeon).", "RPBE single point of a clean slab, with the search for lower states, in the DFT code (64 atoms): 183 s on 16 vCPUs (AMD EPYC).", "RPBE states of a free atom in the DFT code (1 atoms): 11 s on 8 vCPUs (AMD EPYC).", "RPBE single points for the adatom's vibrations in the DFT code, 2 runs (65 atoms): 433 to 668 s each on 16 vCPUs (Intel Xeon).", "r²SCAN+rVV10 single point of a clean slab, with the search for lower states, in the DFT code (64 atoms): 523 s on 16 vCPUs (Intel Xeon).", "r²SCAN+rVV10 states of a free atom in the DFT code (1 atoms): 30 s on 8 vCPUs (AMD EPYC).", "r²SCAN+rVV10 points that settle a minimum, and its search for lower states, in the DFT code, 2 runs (65 atoms): 710 to 1,075 s each on 16 vCPUs (Intel Xeon).", "r²SCAN+rVV10 points that settle a saddle, and its search for lower states, in the DFT code (65 atoms): 578 s on 16 vCPUs (Intel Xeon)."]}